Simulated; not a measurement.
{"conductor": "Al3Ir (space group P6_3/mmc)", "space_group": "P6_3/mmc (194)", "shape": "a free-standing wire along [2-1-10]", "atoms_in_the_bare_cut's_repeat": "Al6Ir2", "nominal_diameter_nm_at_r²SCAN's_lattice": 0.6, "series": ["The wires of Al3Ir (space group P6_3/mmc) along [2-1-10]"], "about": "The ballistic conductance counts the channels that are open along the current, with the atoms at rest. It's the most that this perfect periodic structure could pass, with ideal contacts, and isn't a resistivity: a real line conducts far less once it's longer than a mean free path, and roughness can scatter its surface's states most.", "method": "Plane-wave PAW DFT in VASP, in r²SCAN, PBEsol, RPBE and PBEsol+SOC, at 450 eV, with the datasets Al and Ir, about 11 Å of vacuum and no dipole correction. The structure is r²SCAN's, and in PBEsol and RPBE it's scaled evenly to that method's own bulk volume, without being relaxed again. PBEsol+SOC adds spin–orbit coupling to PBEsol's converged potential, without further self-consistency. The self-consistent run, which gives the work function, has a Gaussian smearing of 0.06 eV, and k-points that span 60 Å or more. In its fixed potential we took the bands and their slopes at 71 k-points in r²SCAN, on a mesh that is 8 times as fine near the Fermi level. Our own script then continued each level linearly across its cell of that mesh, found the chemical potential at 300 K, and averaged the number of open channels over the electrons' energies. The bulk's values are calculated likewise, along the same direction. The nominal diameter and cross-section are those of a cylinder that holds the conductor's atoms at the bulk's mean volume for an atom. The excess energy is at 0 K, over as much of the bulk crystal as its atoms make. 1 fΩ m² is 10⁻¹⁵ Ω m², and one quantum is 77.5 µS.", "structure_found_by": "Of the round cuts of about this diameter through the crystal, we took the one that breaks the fewest bonds for its girth and keeps near the formula, by a count of bonds and not by DFT. It keeps r²SCAN's bulk lattice along its axis, in the shortest repeat. PBEsol relaxed all its atoms, both as cut and from a shaken start with no symmetry. The shaken one ended no lower, to within 5 meV, so r²SCAN then relaxed the other. Longer repeats and other packings weren't searched, so it needn't be the lowest form, and a real wire might reconstruct or break up. r²SCAN's relaxation has 0.1 eV of smearing, and k-points that span 80 Å or more. With those it also tried a start with parallel moments and one with mixed signs. No moment of 0.1 μB stayed that lowers the cell by 3 meV, so the final runs start with no spin. r²SCAN was also searched again with its final run's settings, from parallel and mixed moments, and the lowest settled state is taken if it's over 3 meV lower, in that method alone and with no further relaxation.", "tests": "Our sums gave free electrons' exact conductance within 1% in one, two and three dimensions, but they can miscount at a node or a small gap, usually upwards, unless the mesh there is very fine. Several metals' bulk conductances are within about 1% of those that a second code, our DFT code, gave by another method, and CoSi's and CuAl2's within 3%. A finer mesh moved most tested bulks' by at most about 1%. In six wires, of Cu, Ru, Mo, NiAl, CoSi and NbAs, a cutoff of 600 eV, 5 Å more vacuum or denser k-points in the self-consistent run moved r²SCAN's conductance by at most 1.3%, its excess energy by 0.2% and its work function by 0.09 eV (2%). Two other settings matter more. ", "lab_check": "The conductance hasn't been checked against measurements. The work functions missed our check, on 24 clean faces of ten elements, in films of 1.5 nm or more, against Derry, Kern and Worth's recommended values (as arXiv:1902.07811 quotes them). On average r²SCAN's were 0.28 eV (5.9%) off, PBEsol's 0.20 eV (4.2%) and RPBE's 0.41 eV (8.7%), mostly too low, where our mark was 5%. Their changes between faces were 38 to 43% off, against a mark of 35%, though about 89% had the right sign.", "results": {"r²SCAN": {"ballistic_conductance_along": {"[2-1-10]": {"in_quanta_of_2e2_over_h": 3.0, "per_area_of_the_cross_section_per_fOhm_m2": 0.812, "the_bulk's_per_fOhm_m2": 0.235, "over_the_bulk's": 3.46, "quanta_with_the_chemical_potential_shifted_by_eV": {"-0.2": 2.95, "-0.1": 2.99, "+0.1": 3.0, "+0.2": 3.01}, "conductivity_over_the_bulk's_if_all_states_had_one_lifetime": 4.61}}, "density_of_states_at_the_chemical_potential_per_eV_and_atom_of_the_conductor": 0.304, "the_bulk's_density_of_states": 0.224, "work_function_eV": 4.25, "excess_energy_eV_per_atom": 1.283, "excess_energy_per_nominal_surface_J_m2": 2.03}, "PBEsol": {"lengths_scaled_by": 0.9998, "ballistic_conductance_along": {"[2-1-10]": {"in_quanta_of_2e2_over_h": 3.0, "per_area_of_the_cross_section_per_fOhm_m2": 0.813, "the_bulk's_per_fOhm_m2": 0.268, "over_the_bulk's": 3.03, "quanta_with_the_chemical_potential_shifted_by_eV": {"-0.2": 3.11, "-0.1": 3.04, "+0.1": 3.0, "+0.2": 3.01}, "conductivity_over_the_bulk's_if_all_states_had_one_lifetime": 3.82}}, "density_of_states_at_the_chemical_potential_per_eV_and_atom_of_the_conductor": 0.314, "the_bulk's_density_of_states": 0.249, "work_function_eV": 4.24, "excess_energy_eV_per_atom": 1.295, "excess_energy_per_nominal_surface_J_m2": 2.05}, "RPBE": {"lengths_scaled_by": 1.0118, "ballistic_conductance_along": {"[2-1-10]": {"in_quanta_of_2e2_over_h": 3.0, "per_area_of_the_cross_section_per_fOhm_m2": 0.794, "the_bulk's_per_fOhm_m2": 0.259, "over_the_bulk's": 3.07, "quanta_with_the_chemical_potential_shifted_by_eV": {"-0.2": 2.82, "-0.1": 3.08, "+0.1": 3.0, "+0.2": 3.01}, "conductivity_over_the_bulk's_if_all_states_had_one_lifetime": 3.81}}, "density_of_states_at_the_chemical_potential_per_eV_and_atom_of_the_conductor": 0.322, "the_bulk's_density_of_states": 0.251, "work_function_eV": 4.15, "excess_energy_eV_per_atom": 1.066, "excess_energy_per_nominal_surface_J_m2": 1.65}, "PBEsol+SOC": {"lengths_scaled_by": 0.9998, "ballistic_conductance_along": {"[2-1-10]": {"in_quanta_of_2e2_over_h": 3.0, "per_area_of_the_cross_section_per_fOhm_m2": 0.812, "the_bulk's_per_fOhm_m2": 0.267, "over_the_bulk's": 3.04, "quanta_with_the_chemical_potential_shifted_by_eV": {"-0.2": 2.79, "-0.1": 2.99, "+0.1": 2.95, "+0.2": 2.63}, "conductivity_over_the_bulk's_if_all_states_had_one_lifetime": 4.02}}, "density_of_states_at_the_chemical_potential_per_eV_and_atom_of_the_conductor": 0.327, "the_bulk's_density_of_states": 0.254}}, "agreement_on_the_conductance_per_area": {"[2-1-10]": {"range_across_methods_as_percent_of_their_mean": 2, "it_is": "above the bulk's in every method"}}, "inside_the_wire": {"about": "In r²SCAN. The shares of the conductance along [2-1-10] weigh each state by its projections on the atoms' spheres, which favour d orbitals.", "a_bond_joins_atoms_of_the_ideal_cut_within_A": 3.06, "percent_of_the_bulk's_bonds_lost": 43, "mean_change_in_a_bond's_length_percent": -1.4, "widest_distance_across_between_nuclei_A": 4.8, "percent_of_atoms_that_lost_a_bond": 100, "percent_of_the_conductance_on_those": 100}, "structure_in_r²SCAN": {"repeat_A": [[4.2693, 0.0, 0.0]], "currents'_directions": {"[2-1-10]": [1.0, 0.0, 0.0]}, "atoms_A": [["Al", 0.0, 2.669, 7.145], ["Al", 2.135, 3.664, 8.56], ["Al", 2.135, 3.664, 5.729], ["Ir", 0.0, 5.163, 7.145], ["Ir", 2.135, 1.732, 7.145], ["Al", 2.135, 6.212, 7.145], ["Al", 0.0, 4.948, 4.737], ["Al", 0.0, 4.948, 9.553]]}, "run_times": ["r²SCAN relaxation of a bulk crystal, in VASP, 2 runs (8 atoms): 83 to 162 s each on 16 vCPUs (AMD EPYC, Intel Xeon).", "r²SCAN bands of a bulk crystal, in VASP (8 atoms): 291 s on 32 vCPUs (AMD EPYC).", "PBEsol relaxation of a bulk crystal, in VASP, 2 runs (8 atoms): 23 to 60 s each on 16 vCPUs (AMD EPYC, Intel Xeon).", "PBEsol bands of a bulk crystal, in VASP (8 atoms): 120 s on 32 vCPUs (Intel Xeon).", "RPBE relaxation of a bulk crystal, in VASP, 2 runs (8 atoms): 17 to 88 s each on 16 vCPUs (AMD EPYC).", "RPBE bands of a bulk crystal, in VASP (8 atoms): 118 s on 32 vCPUs (AMD EPYC).", "PBEsol bands with spin–orbit coupling of a bulk crystal, in VASP (8 atoms): 582 s on 32 vCPUs (Intel Xeon).", "PBEsol relaxation of a wire, in VASP, 2 runs (8 atoms): 51 to 127 s each on 16 vCPUs (AMD EPYC, Intel Xeon).", "r²SCAN relaxation of a wire, in VASP (8 atoms): 173 s on 16 vCPUs (AMD EPYC).", "r²SCAN single point of a wire, in VASP, 4 runs (8 atoms): 138 to 289 s each on 16 vCPUs (AMD EPYC, Intel Xeon).", "r²SCAN bands of a wire, in VASP (8 atoms): 359 s on 16 vCPUs (AMD EPYC).", "r²SCAN single point of a bulk crystal, in VASP (8 atoms): 365 s on 16 vCPUs (Intel Xeon).", "PBEsol bands of a wire, in VASP (8 atoms): 206 s on 16 vCPUs (AMD EPYC).", "PBEsol single point of a bulk crystal, in VASP (8 atoms): 101 s on 16 vCPUs (AMD EPYC).", "RPBE bands of a wire, in VASP (8 atoms): 147 s on 16 vCPUs (AMD EPYC).", "RPBE single point of a bulk crystal, in VASP (8 atoms): 116 s on 16 vCPUs (AMD EPYC).", "PBEsol bands with spin–orbit coupling of a wire, in VASP (8 atoms): 655 s on 16 vCPUs (Intel Xeon)."]}